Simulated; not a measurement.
{"film": "amorphous In–Zn oxide (In:Zn = 2:1)", "defect": "one H in an oxygen vacancy", "method": "Plane-wave PAW DFT in VASP 6.6.1, with the potentials In_d, Ga_d_GW, Zn, O and H, at 450 eV, in a periodic amorphous cell of about 72 metal atoms, made self-consistent at the one k-point (¼, ¼, ¼). Each run begins with a rough one in PBEsol, which in a charged cell gives a BRMIX warning, as it starts from neutral atoms. Every run is a single point at a structure that r²SCAN relaxed in our DFT code, in a cell that a learned potential had quenched. A defect's structure is a minimum from a search about one site. It needn't be the lowest there, nor its charge the stable one. The cell has one defect for about 100 O, and a uniform background cancels any charge. Its O are matched to the perfect film's by the least movement, which also names any vacant site, and a distance from the defect is from the nearest of that site and its H. r²SCAN and LAK are meta-GGAs, and HSE06 is a screened hybrid. A hyperfine coupling, as ESR or ENDOR sees it, is between the cell's one unpaired electron and a nucleus, with the atoms at rest, scalar relativity and no spin–orbit coupling. It has an isotropic (Fermi contact) part and a dipolar one, and its principal values include both. The core's polarisation is included for O, and left out for the metals. The nuclear g-factors are 5.586 for ¹H, −0.758 for ¹⁷O, 1.231 for ¹¹⁵In, 1.344 for ⁶⁹Ga and 0.350 for ⁶⁷Zn, from PySCF's table. An atom's spin is that within its own sphere, so the atoms' spins add up to less than one, and H's small sphere holds only about 37% of a neutral H atom's. The spread is the share of the atoms over which the spin lies, by the participation ratio of their spins' sizes. The pattern's standard deviation is that in field of all the ESR lines together, resolved splittings included, from the couplings of all the cell's In, Ga and H, taken as those isotopes, over all directions, at a g of 2 and in a much greater field. It isn't one line's width, and where one nucleus gives most of it, ESR may see separate lines. In, Ga and Zn count as bonded to O within 2.65, 2.35 and 2.5 Å, and to H within 2.45, 2.2 and 2.25, and H to O within 1.3.", "film's_making": "The film is modelled by 8 cubic, periodic and stoichiometric cells of 168 atoms, with no surface and no hydrogen of their own. A learned potential cooled each from a melt, at 30 K/ps from 1,900 to 700 K, at no pressure. Most compositions were cooled more slowly, but those like this one then tend to crystallise. r²SCAN relaxed the cells to zero pressure, though a cube keeps a shear stress of about 1 GPa, and aged them: it put a vacancy (neutral, and +2) or a proton at each O, or a hydride beside each metal atom, relaxed, undid that and relaxed again, and kept any form that was over 0.04 eV lower with no O–O or metal–metal bond. A wider search can still find lower ones. A sputtered or ALD film isn't made so, and its structure may differ.", "known_errors": "Such a form is almost never the stable one, and many sites have none. Of about 2,100, 99% lay over the mean of the two neighbouring charges in HSE06, and a neutral H atom by 1.7 to 3.2 eV. In eight small radicals in r²SCAN, each element's largest principal values were on average within 3% of those of PySCF with all electrons. In another, whose spin lies in a p orbital of O, r²SCAN's isotropic part there was 50% too large, and HSE06's 4%. At a Zn with spin in its d shell, the core's term that is left out can exceed the isotropic coupling. In six defects' cells in r²SCAN, four k-points moved the largest isotropic coupling by at most 3%, though in three the gap closed, so a larger cell, which wasn't tried, might not hold the electron so. LAK's and HSE06's values are at r²SCAN's structure, and would differ at their own. No second code has repeated a film.", "lab_check": "Against the largest principal values at ten nuclei, of interstitial Zn in ZnSe, H in CaF₂, muonium in MgO and the radicals ZnH, GaO and InO, HSE06's median miss was 5%, with eight within 30%, which passes our bars of 15% and three quarters. r²SCAN's was 5%, and LAK's 6%. But the only Ga and In among them, in GaO and InO, were 46 and 68% too small in HSE06, 30 and 44% in r²SCAN, and 10 and 12% in LAK. We found no measured coupling of a vacancy, or in a film.", "series": "Hyperfine couplings: single H atoms in oxygen vacancies in amorphous In–Zn oxide (In:Zn = 2:1)", "cell": {"name": "cell 2, site 166", "atoms_with_no_defect": "In48 Zn24 O96", "side_Å": 13.0, "film's_density_g/cm³": 6.48}, "charge": "0", "hydrogen_is": "H on metal", "metals_about_the_vacant_site_in_the_perfect_film": "In3Zn", "atoms_within_4_Å_of_the_defect_or_described_below,_by_their_numbers_in_this_cell,_xyz_in_Å": "the vacant site: 2.45 0.98 -0.09; H 167: 0.00 0.00 0.00; Zn 49: -1.42 0.13 0.98; In 11: 4.01 1.83 -0.04; In 35: 1.08 -1.13 -0.95; Zn 65: 1.67 2.17 -1.40; O 161: 0.15 1.19 1.89; In 29: 2.04 0.39 2.03; O 112: 1.30 0.53 -2.32; O 101: 3.55 1.83 2.11; O 141: -0.70 -1.57 -1.99; O 116: 4.86 -0.02 0.32; O 91: 2.02 -1.47 0.99; Zn 68: -0.84 0.28 -2.55; O 97: -2.37 1.38 -0.49; O 139: -2.17 -1.64 0.74; O 105: 0.52 3.42 -0.41; O 140: 2.96 -1.79 -1.61; O 95: 3.75 3.98 0.29; Zn 59: 0.61 -2.73 1.83; In 12: 4.02 -1.96 0.28; In 37: -1.42 3.10 0.30; O 123: 5.17 2.53 -1.60; O 109: -2.81 0.84 2.19; O 149: 2.24 3.83 -2.38; In 39: -1.98 -2.95 -0.87; O 78: -1.05 2.21 -2.85; O 129: -0.21 -3.79 0.44; In 13: 6.04 0.15 2.07; In 38: 3.60 3.96 2.39", "about_this_form": ["This form is a minimum in r²SCAN, but not in HSE06. Relaxing it in HSE06 in our DFT code led to another structure, with a move of 0.8 Å. All values here, HSE06's included, are at r²SCAN's structure.", "In r²SCAN this form's highest filled level lies over the conduction edge or within 0.3 eV of it, so in a larger cell the band may take its electrons."], "electrons": "one more than O²⁻, OH⁻, H⁻ and H₂ need", "spin's_spread": {"r²SCAN": 0.062, "LAK": 0.053, "HSE06": 0.048}, "atom_with_the_most_spin_in_its_sphere": {"r²SCAN": "In 11", "LAK": "In 11", "HSE06": "In 11"}, "nuclei,_which_are_any_H_and_the_atoms_with_the_most_spin_or_contact_density": [{"nucleus": "¹H of atom 167", "neighbours_(and_how_many_O_each_metal_has)": "Zn at 1.73 Å (4 O), In at 1.83 Å (4 O); nearest O at 2.24 and 2.63 Å", "spin_in_s,_p_and_d": {"r²SCAN": "0.014 0.000 0.000", "LAK": "0.011 0.000 0.000", "HSE06": "0.010 0.000 0.000"}, "isotropic_coupling_MHz": {"r²SCAN": 53.0, "LAK": 41.4, "HSE06": 38.1}, "principal_values_MHz": {"r²SCAN": [51.9, 52.2, 55.0], "LAK": [40.1, 40.4, 43.6], "HSE06": [36.8, 37.0, 40.7]}}, {"nucleus": "¹¹⁵In of atom 11", "neighbours": "O at 2.06, 2.06, 2.19 and 2.20 Å; nearest metal Zn at 2.73 Å", "from_the_defect_Å": 1.78, "in_the_perfect_film": "O at 2.07, 2.07, 2.16, 2.18, 2.23 and 2.56 Å; nearest metal In at 3.10 Å", "moved_from_there_Å": 0.5, "spin_in_s,_p_and_d": {"r²SCAN": "0.057 0.079 0.014", "LAK": "0.063 0.094 0.011", "HSE06": "0.074 0.086 0.015"}, "isotropic_coupling_MHz": {"r²SCAN": 1736, "LAK": 1832, "HSE06": 2009}, "principal_values_MHz": {"r²SCAN": [1646, 1650, 1913], "LAK": [1730, 1735, 2031], "HSE06": [1906, 1910, 2210]}}, {"nucleus": "⁶⁷Zn of atom 65", "neighbours": "O at 1.92, 1.96 and 2.01 Å; nearest metal In at 2.73 Å", "from_the_defect_Å": 1.93, "in_the_perfect_film": "O at 1.91, 1.97, 2.04 and 2.07 Å; nearest metal In at 2.85 Å", "moved_from_there_Å": 0.19, "spin_in_s,_p_and_d": {"r²SCAN": "0.030 0.042 0.019", "LAK": "0.032 0.047 0.018", "HSE06": "0.034 0.046 0.018"}, "isotropic_coupling_MHz": {"r²SCAN": 134, "LAK": 135, "HSE06": 146}, "principal_values_MHz": {"r²SCAN": [122, 128, 152], "LAK": [122, 128, 156], "HSE06": [133, 139, 165]}}, {"nucleus": "¹⁷O of atom 101", "neighbours_(and_how_many_O_each_metal_has)": "In at 2.09 Å (4 O), In at 2.15 Å (5 O), In at 2.20 Å (4 O)", "from_the_defect_Å": 2.6, "in_the_perfect_film": "In at 2.14 Å (5 O), In at 2.14 Å (5 O), In at 2.18 Å (6 O)", "moved_from_there_Å": 0.26, "spin_in_s,_p_and_d": {"r²SCAN": "0.004 0.048 0.000", "LAK": "0.004 0.051 0.000", "HSE06": "0.004 0.052 0.000"}, "isotropic_coupling_MHz": {"r²SCAN": -33.2, "LAK": -34.1, "HSE06": -35.1}, "principal_values_MHz": {"r²SCAN": [-23.4, -23.7, -52.4], "LAK": [-24.5, -24.9, -52.8], "HSE06": [-24.0, -24.5, -56.7]}}, {"nucleus": "¹⁷O of atom 112", "neighbours_(and_how_many_O_each_metal_has)": "Zn at 1.92 Å (3 O), In at 2.14 Å (6 O), In at 2.16 Å (4 O), Zn at 2.16 Å (4 O)", "from_the_defect_Å": 2.55, "in_the_perfect_film": "Zn at 2.07 Å (4 O), Zn at 2.07 Å (4 O), In at 2.10 Å (5 O), In at 2.11 Å (6 O)", "moved_from_there_Å": 0.22, "spin_in_s,_p_and_d": {"r²SCAN": "0.004 0.046 0.000", "LAK": "0.005 0.051 0.000", "HSE06": "0.005 0.043 0.000"}, "isotropic_coupling_MHz": {"r²SCAN": -36.2, "LAK": -41.7, "HSE06": -38.3}, "principal_values_MHz": {"r²SCAN": [-27.1, -27.6, -53.9], "LAK": [-32.4, -32.9, -59.9], "HSE06": [-29.6, -29.8, -55.6]}}, {"nucleus": "¹¹⁵In of atom 13", "neighbours": "O at 2.08, 2.12, 2.13, 2.19 and 2.28 Å; nearest metal In at 3.29 Å", "from_the_defect_Å": 4.27, "in_the_perfect_film": "O at 2.08, 2.09, 2.12, 2.18 and 2.27 Å; nearest metal In at 3.11 Å", "moved_from_there_Å": 0.16, "spin_in_s,_p_and_d": {"r²SCAN": "0.004 0.001 0.000", "LAK": "0.003 0.001 0.000", "HSE06": "0.003 0.001 0.000"}, "isotropic_coupling_MHz": {"r²SCAN": 108, "LAK": 85, "HSE06": 93}, "principal_values_MHz": {"r²SCAN": [106, 107, 111], "LAK": [83, 84, 88], "HSE06": [91, 92, 96]}}, {"nucleus": "¹¹⁵In of atom 38", "neighbours": "O at 2.10, 2.13, 2.14, 2.14 and 2.15 Å; nearest metal Zn at 3.07 Å", "from_the_defect_Å": 4.04, "in_the_perfect_film": "O at 2.12, 2.14, 2.14, 2.14 and 2.15 Å; nearest metal Zn at 3.06 Å", "moved_from_there_Å": 0.04, "spin_in_s,_p_and_d": {"r²SCAN": "0.003 0.000 0.001", "LAK": "0.002 -0.001 0.000", "HSE06": "0.003 0.000 0.001"}, "isotropic_coupling_MHz": {"r²SCAN": 89.4, "LAK": 58.4, "HSE06": 79.9}, "principal_values_MHz": {"r²SCAN": [88.9, 89.0, 90.2], "LAK": [58.0, 58.1, 59.2], "HSE06": [79.2, 79.4, 81.0]}}], "ESR_pattern's_standard_deviation_mT": {"whole": {"r²SCAN": 179.9, "LAK": 189.1, "HSE06": 207.4}, "without_the_nucleus_that_adds_most": {"r²SCAN": 21.5, "LAK": 14.9, "HSE06": 17.4}}, "run_times": ["r²SCAN single point with spin, and hyperfine couplings, in VASP (168 atoms): 2,093 s on 16 vCPUs (AMD EPYC).", "LAK single point with spin, and hyperfine couplings, in VASP (168 atoms): 2,234 s on 16 vCPUs (AMD EPYC).", "HSE06 single point with spin, and hyperfine couplings, in VASP (168 atoms): 3,118 s on 32 vCPUs (AMD EPYC)."]}